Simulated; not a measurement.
{"formula": "AgPuCl4", "space_group": "C2/m", "property": "refractive index and optical absorption", "method": {"name": "r²SCAN+rVV10 by independent particles, moved to HSE06's gap, without excitons, local fields, phonons or spin–orbit coupling", "program": "dft", "known_error": "We have no test on magnets, and in our tests on 54 other crystals with direct gaps over 1.2 eV, it missed the refractive index measured below the gap by 3% on average."}, "notes": ["Spin–orbit coupling, which is left out, splits a partly filled f shell, and may change the gap and this spectrum markedly.", "The onsets share the error of HSE06's gap. We have no test on such magnets, and in our tests on four magnetic dioxides of actinides HSE06 missed the measured gap by 0.3 eV on average.", "The remaining notes are on the crystal's structure and ground state.", "A partly filled 5f shell has several states in r²SCAN, and a calculation can end in one that is up to 0.1 eV per atom above the lowest, with another gap and another ranking of the magnetic orders.", "r²SCAN puts the filled 5f levels of plutonium too high and the empty ones too low, so the real gap may be much wider than r²SCAN's, as it was by 1.5 to 2 eV in our tests of three dioxides.", "With spin–orbit coupling a gap in r²SCAN+rVV10 is usually too narrow, so it needn't be nearer the real one than the gap without.", "r²SCAN+rVV10 can choose the wrong magnetic order, or give one to a crystal that really has none."], "caution": "Some of these results are doubtful; see the notes after them.", "values": {"refractive_index_at_long_wavelengths": 1.82, "electronic_permittivity": 3.32, "refractive_index_at_589_nm": 1.85, "refractive_index_at_589_nm_by_polarisation": {"at 10° from a": 1.79, "at 21° from c": 1.88, "along b": 1.88}, "birefringence_at_long_wavelengths": 0.082, "birefringence_at_589_nm": 0.09, "abbe_number": 38, "onset_of_direct_absorption_at_1_per_μm_eV": 3.71, "onset_above_band_gap_eV": 0.47, "onset_of_direct_absorption_at_10_per_μm_eV": 5.64, "direct_absorption_at_589_nm_per_μm": 0, "efficiency_of_an_ideal_solar_cell_0.5_μm_thick_by_direct_absorption_percent": 0.7}, "structure": {"cell": {"a": 11.796, "b": 4.189, "c": 6.644, "beta": 100.2}, "sites": [["Ag", "2a", 0, 0, 0], ["Pu", "2d", 0, 0.5, 0.5], ["Cl", "4i", 0.1312, 0, 0.3988], ["Cl", "4i", 0.3773, 0, 0.1203]], "relaxed_in": "r²SCAN+rVV10", "starting_structure": "a calculated one from the Alexandria database"}, "ground_state": {"method": "r²SCAN+rVV10", "program": "dft", "energy_above_hull_meV_per_atom": 86, "magnetic_order": "antiferromagnetic"}, "notes_on_the_results": {"notes": ["Every transition is moved up by 2.16 eV, which makes the least direct gap 3.26 eV, as in HSE06. The band gap in HSE06 is 3.24 eV, and without phonons nothing is absorbed between the two.", "The transition across r²SCAN+rVV10's least direct gap is forbidden or nearly so: its Kane energy 2|p|²/m is under 0.01 eV. No transition at that point up to 3.0 eV higher has a mean Kane energy of 1 eV.", "Direct absorption that is under 1 per μm, but can still matter in a thick piece, begins at the least direct gap of 3.26 eV.", "Some polarisation reaches 1 per μm at 3.35 eV, but from 3.42 to 3.69 eV none does, and only at 3.74 eV do they all. The first polarisation lies at 17° from a and the last nearly perpendicular to the bc plane, 26° apart. In between, the strongest absorption falls back to 0.21 per μm, at 3.57 eV.", "Up to 10 eV, the mean ε₂, smoothed by 0.1 eV, has peaks of 0.22 at 4.6 eV and 2.4 at 6.2 eV.", "The shift exceeds the gap that it corrects, so the strength of the absorption near the edge is uncertain. Where that absorption is strong, the index is uncertain too, even at long wavelengths. In a magnet one shift for all transitions is crude, and those within an ion's own shell, which colour many such crystals, are missing. Local fields would lower the index and the absorption most for light polarised perpendicular to its layers. In our tests on four layered semiconductors, that index less the one within the layers was 0.2 to 0.6 too high, so a large birefringence may be half the real one, and a small one many times too small or of the wrong sign. With Pu, spin–orbit coupling could lower the edge by anything from almost nothing to about 1.2 eV, and no value from this spectrum is corrected for that. If p, d or f levels of Pu form a band edge, spin–orbit coupling mixes them, which can brighten a weak or forbidden transition, though not one that parity forbids, and can shrink the spread between polarisations. r²SCAN+rVV10 misplaces the f levels of Pu, so the transitions from or to them are unreliable.", "A weaker band lies below the main absorption, and the onset at 1 per μm may be either's.", "The remaining notes are on the crystal's structure and ground state.", "The ground state's moments on plutonium are the spins alone, without the orbital moments that spin–orbit coupling brings. The real moments on plutonium, and their order, may be quite different, or they may vanish."]}, "run_times": {"this_property": ["HSE06 single point with band energies, 2 runs (12 atoms, 36 k-points, bands at 8 k-points, spin-polarised): 11 to 14 min each on 16 vCPUs (Intel Xeon).", "PBEsol+U single point, 2 runs (12 atoms, 8 k-points, spin-polarised): 13 to 25 s each on 4 vCPUs (Intel Xeon).", "PBEsol+U search for the lowest filling of the orbitals (12 atoms, 8 k-points, spin-polarised, light settings): 39 s on 4 vCPUs (Intel Xeon).", "r²SCAN+rVV10 single point with independent-particle optics, 2 runs (12 atoms, 144 k-points, spin-polarised): 95 s (1 k-point for the optics, 43 empty bands) and 23 min (83 empty bands, k·p interpolation between the k-points) on 16 vCPUs (Intel Xeon).", "Together these used 13 vCPU-hours."]}}